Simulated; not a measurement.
{"material": "amorphous Ge₁₅Se₆₇Te₁₈", "nominal_atomic_percent": {"Ge": 15.0, "Se": 67.0, "Te": 18.0}, "how_its_cells_were_made": "A learned potential (a NEP) cooled 6 melts of about 100 atoms (starting temperature 1200 K) at 0.7 K/ps, under 0.3 GPa, and another, PET-MAD, annealed them. VASP, in r²SCAN+rVV10 without spin, then relaxed each glass's atoms and volume at 0 K. The melts were cooled under a load, which was chosen to bring six trial glasses near their measured densities. So fast a quench leaves more disorder than a real glass has, and the composition may really crystallise or unmix.", "cell": "Number 3 of 6. One cell's values scatter about the glass's.", "atoms_in_the_cell": {"Ge": 15, "Se": 67, "Te": 18}, "structure": {"method": "A learned potential's quench, last relaxed in r²SCAN+rVV10 by our DFT code.", "cubic_cell_side_angstrom": 14.718, "positions_angstrom": {"Ge": [[9.09, 14.21, 3.06], [13.37, 1.16, 10.21], [2.03, 6.5, 10.11], [9.71, 9.44, 9.08], [1.22, 3.8, 5.28], [14.28, 10.6, 13.48], [4.4, 3.99, 10.7], [7.44, 3.35, 10.93], [8.47, 3.66, 14.27], [11.0, 9.25, 12.55], [1.89, 5.85, 2.36], [8.84, 5.66, 8.48], [4.6, 12.13, 10.66], [8.17, 10.82, 1.82], [14.22, 8.0, 11.07]], "Se": [[11.1, 0.81, 10.71], [1.61, 11.95, 6.15], [3.21, 10.88, 12.21], [10.67, 5.87, 6.94], [7.92, 1.9, 12.76], [11.59, 8.88, 7.75], [0.01, 2.2, 3.94], [1.08, 6.65, 12.26], [8.6, 7.54, 9.98], [6.83, 11.98, 11.35], [6.35, 2.36, 2.02], [9.09, 8.42, 13.75], [2.7, 0.31, 1.81], [7.26, 1.0, 6.07], [13.04, 13.37, 6.24], [3.92, 0.13, 7.54], [6.78, 5.24, 7.3], [8.66, 4.57, 4.11], [3.15, 3.95, 1.85], [10.72, 0.8, 4.2], [6.26, 5.38, 11.37], [10.33, 13.66, 14.27], [8.25, 10.71, 7.69], [14.34, 4.3, 7.02], [3.18, 7.77, 1.8], [10.33, 10.82, 10.91], [9.45, 3.73, 9.74], [3.48, 3.18, 5.63], [8.35, 10.65, 14.16], [0.77, 12.45, 14.35], [4.08, 7.75, 10.14], [6.9, 14.54, 4.02], [12.08, 7.47, 4.06], [10.88, 14.24, 6.2], [14.46, 14.32, 11.67], [3.49, 3.9, 12.91], [5.7, 2.24, 9.73], [7.15, 7.13, 1.83], [13.82, 3.52, 10.52], [9.55, 5.36, 13.11], [12.01, 10.73, 14.17], [1.18, 9.65, 5.66], [6.15, 12.0, 2.24], [1.77, 2.26, 12.93], [13.0, 2.38, 6.91], [1.56, 6.09, 4.7], [14.42, 5.58, 1.33], [10.16, 3.07, 1.14], [4.42, 11.4, 8.42], [7.54, 6.25, 5.34], [12.06, 7.28, 11.71], [14.47, 10.34, 11.14], [14.41, 0.82, 8.08], [12.06, 8.74, 2.07], [8.42, 8.77, 2.98], [13.37, 0.66, 1.22], [6.41, 4.28, 0.63], [2.76, 4.5, 9.07], [3.61, 14.28, 10.92], [0.54, 8.69, 14.55], [10.18, 3.84, 5.84], [6.24, 14.15, 7.43], [9.94, 11.98, 2.96], [3.47, 0.8, 5.35], [0.23, 7.44, 8.86], [3.34, 8.93, 6.25], [8.78, 0.25, 0.8]], "Te": [[14.56, 9.42, 2.15], [4.69, 11.44, 0.12], [4.83, 10.09, 4.51], [6.24, 13.28, 13.45], [1.41, 13.52, 9.85], [1.03, 2.36, 1.55], [4.51, 8.7, 12.44], [3.25, 12.44, 4.3], [12.99, 11.24, 4.77], [10.67, 10.17, 5.68], [13.94, 12.94, 1.61], [6.13, 9.52, 8.62], [11.92, 0.73, 13.31], [12.75, 5.12, 3.22], [11.08, 5.47, 0.64], [4.78, 0.93, 0.55], [14.17, 3.37, 12.98], [5.1, 6.84, 3.31]]}}, "density": {"method": "The volume that VASP's r²SCAN+rVV10 gave after the learned potential's quench.", "known_error": "It was about 4% under the measured density in 32 chalcogenide glasses and films.", "g_per_cm3": 4.52}, "thermal_conductivity": {"method": "Calculated by the harmonic theory of Allen and Feldman, in r²SCAN+rVV10 without spin, by our plane-wave PAW DFT code. That relaxed the cell's atoms again at its volume, to 0.003 eV/Å, and found its force constants by perturbation theory, at 300 eV and Γ. They were interpolated to 4×4×4 wavevectors, with the long-ranged forces of the Born charges. A mode's diffusivity sums its couplings to the others by the heat flux, and we gave that sum's delta function a Gaussian's standard deviation of 0.35 meV, which is four spacings of the lower half of the modes. The modes have Bose–Einstein statistics, and the structure is frozen at every temperature. Anharmonicity, the long free paths of sound waves, any electrons' heat and a film's interfaces are left out.", "known_error": "It usually reads low, and it failed its check on changes. For about 35 chalcogenide glasses and films at room temperature, it gave a median of about 0.75 of the measured value, and 0.6 to 1.15 for eight in ten. Most bulk selenides read about 0.7, as did Ge₂Sb₂Te₅, the best-measured film, while one laboratory's films and two Te-rich glasses mostly read high. It followed the changes among bulk Ge–Ga–Se glasses, but among like tellurides it did worse than assuming none. Other temperatures are unchecked, and many such glasses soften or crystallise below 600 K.", "at_300_k_w_per_m_k": 0.132, "along_x_y_and_z_at_300_k_w_per_m_k": [0.146, 0.13, 0.121], "by_temperature_w_per_m_k": {"100 K": 0.122, "150 K": 0.128, "200 K": 0.13, "250 K": 0.132, "300 K": 0.132, "400 K": 0.133, "500 K": 0.133, "600 K": 0.134}}, "dielectric_response": {"method": "Perturbation theory in r²SCAN+rVV10 by our DFT code, on one shifted k-point, with the ions' part from the harmonic modes at Γ. One soft mode can dominate that part in a cell.", "known_error": "These weren't checked against measurements, and defect levels in a quenched cell's gap can inflate them. In 99 chalcogenide cells the electronic constant was a median 6% above that of a method in VASP, and the static one 9%.", "electronic_dielectric_constant": 8.36, "static_dielectric_constant": 12.4, "mean_born_charges_e": {"Ge": 2.53, "Se": -0.79, "Te": 0.84}}, "run_times": ["r²SCAN+rVV10 relaxation, perturbation theory with a field and Allen–Feldman sums in our DFT code (100 atoms): 1,272 s on 16 vCPUs (AMD EPYC)."]}